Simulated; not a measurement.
{"formula": "Gd3RhAu2In3", "space_group": "P-62m", "property": "Mössbauer parameters", "of": {"nucleus": "155Gd"}, "method": {"name": "r²SCAN", "program": "dft", "known_error": "In our tests its isomer shifts missed 17 measured ones by 0.02 mm/s on average, of a range of 0.7."}, "notes": ["The parameters are for atoms at rest. Velocities are for the γ ray of 86.5 keV. The coupling is eQVzz, for the ground level's tabulated quadrupole moment Q of +1270 mb (Stone, IAEA, INDC(NDS)-0833, 2021).", "The isomer shift is against a source in SmPd₃, from the density at the nucleus by a straight line that is fitted to the measured shifts of 17 sites. Thirteen of those sites are in closely related silicides, and none is in an oxide. In our tests on three metals, Vzz was 0.4 to 1.6 times the measured one.", "Spin–orbit coupling is left out, which can move the gradients at and beside Gd, Au and In. In our tests it moved some heavy elements' by next to nothing, and Bi's in Bi₂Se₃ by over half.", "The gradients are those of the magnetic state, whose order, uneven filling of the orbitals or slight distortion can give a site a gradient or an asymmetry that the structure's symmetry forbids.", "A range runs over a site's atoms, which the magnetic state makes differ.", "The remaining notes are on the crystal's structure and ground state.", "A non-collinear magnetic order, of which none was calculated, may be lower.", "r²SCAN can choose the wrong magnetic order in a metal."], "structure": {"cell": {"a": 7.714, "c": 3.961}, "sites": [["Gd", "3f", 0.4026, 0, 0], ["Rh", "1a", 0, 0, 0], ["Au", "2d", "1/3", "2/3", 0.5], ["In", "3g", 0.7503, 0, 0.5]], "relaxed_in": "r²SCAN", "starting_structure": "a calculated one from the Open Quantum Materials Database"}, "values": {"sites": {"Gd": {"isomer_shift_mm_per_s": 0.38, "quadrupole_coupling_mm_per_s": {"from": -1.18, "to": -1.01}, "Vzz_1e21_V_per_m2": {"from": -2.67, "to": -2.3}, "asymmetry": {"from": 0.18, "to": 0.33}, "Vzz_axis": "at right angles to c"}}}, "ground_state": {"method": "r²SCAN", "program": "dft", "energy_above_hull_meV_per_atom": 0, "magnetic_order": "antiferromagnetic"}, "notes_on_the_results": {"notes": ["No hyperfine field is given, since in our tests at Eu and Gd its contact part was 3 to 8 times the whole measured field."]}, "run_times": {"this_property": ["r²SCAN single point with electric field gradients, 2 runs (18 atoms, spin-polarised): 2.5 min (576 k-points) and 2.6 min (245 k-points) on 16 vCPUs."]}}